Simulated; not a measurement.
{"formula": "C20H24", "space_group": "R-3", "property": "Bader charges", "method": {"name": "r²SCAN+rVV10, with Bader's analysis of the density", "program": "our DFT code", "known_error": "In our tests on over 100 crystals, our DFT code's and VASP's mean charges of an element differed by 0.01 e in the median, and by about 0.3 e at most, in perchlorates, where our DFT code's match a calculation with all the electrons."}, "notes": ["Sites are numbered by element in the order of the structure's list, and are given only where an element's atoms differ by 0.05 e or more.", "A Bader charge is not an oxidation state: in a salt it's usually smaller, and in an alloy it also counts how the atoms share the space.", "Our own script averages the atoms' charges, and gives any maximum of the density on a bond between two like atoms of a non-metal or metalloid to those atoms.", "The remaining notes are on the crystal's structure and ground state.", "In a crystal of molecules, the gap in r²SCAN+rVV10 was typically 35 to 45% narrower than by G₀W₀ in our tests."], "values": {"mean_charges_e": {"C": -0.05, "H": 0.04}, "charges_of_unlike_sites_e": {"C1": 0.0, "C2": -0.05, "C3": -0.05, "C4": -0.05, "H1": 0.06, "H2": 0.06, "H3": 0.0, "H4": 0.04}, "mean_basin_volumes_Å3": {"C": 11.1, "H": 6.7}}, "structure": {"cell": {"a": 15.611, "c": 5.456}, "sites": [["C", "6c", 0, 0, 0.1393], ["C", "18f", 0.0034, 0.4518, 0.289], ["C", "18f", 0.0728, 0.5979, 0.5426], ["C", "18f", 0.076, 0.5495, 0.3315], ["H", "18f", 0.0058, 0.414, 0.1248], ["H", "18f", -0.0074, 0.7885, 0.9104], ["H", "18f", 0.0245, 0.9505, 0.2114], ["H", "18f", 0.0785, 0.8801, 0.5321]], "relaxed_in": "r²SCAN+rVV10", "starting_structure": "a measured one from the Crystallography Open Database"}, "ground_state": {"method": "r²SCAN+rVV10", "program": "our DFT code", "energy_above_hull_meV_per_atom": 116, "magnetic_order": "none"}, "notes_on_the_results": {"notes": ["The remaining notes are on the crystal's structure and ground state.", "Its volume ends 7% smaller than in the measured structure from which it began. The calculation leaves out thermal and zero-point expansion."]}, "run_times": {"this_property": ["Our DFT code, r²SCAN+rVV10 single point with Bader charges (44 atoms, 112 k-points): 18 s on 16 vCPUs (Intel Xeon)."]}}